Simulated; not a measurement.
{"material": "amorphous Al₅₂Ti₃₅Ta₁₃ oxide", "nominal_atomic_percent": {"Al": 18.54, "O": 64.35, "Ta": 4.63, "Ti": 12.48}, "how_its_cells_were_made": "The learned potential PET-MAD-S 1.6 cooled 6 melts of about 100 atoms (starting temperature 3100 to 3600 K) at 68 to 80 K/ps, with its pressure corrected to DFT's, to 45% of their starting temperature, and then to 300 K in a few ps. VASP, in r²SCAN+rVV10 without spin, then relaxed each glass's atoms and volume at 0 K. Springs kept the hot anions from pairing. So fast a quench leaves more disorder than a real glass has, and the composition may really crystallise or unmix.", "cell": "Number 5 of 6. One cell's values scatter about the glass's.", "atoms_in_the_cell": {"Al": 19, "O": 65, "Ta": 5, "Ti": 12}, "structure": {"method": "A learned potential's quench, last relaxed in r²SCAN+rVV10 by our DFT code.", "cubic_cell_side_angstrom": 10.421, "positions_angstrom": {"Al": [[2.08, 3.79, 8.05], [5.94, 8.35, 6.58], [10.16, 6.77, 3.87], [5.98, 0.36, 1.44], [1.32, 0.73, 8.71], [7.07, 3.09, 3.13], [6.73, 10.21, 9.2], [0.13, 5.45, 9.17], [6.73, 8.99, 4.03], [5.67, 8.03, 1.37], [8.65, 0.38, 2.44], [8.88, 0.04, 7.38], [9.5, 2.72, 7.99], [5.65, 5.03, 1.4], [9.95, 4.38, 2.82], [2.21, 4.69, 1.38], [3.1, 7.53, 5.31], [9.61, 2.08, 4.82], [9.6, 9.38, 10.17]], "O": [[8.7, 2.92, 6.39], [5.57, 6.51, 2.63], [0.86, 2.65, 5.21], [8.32, 9.38, 3.41], [6.61, 6.62, 0.55], [6.0, 1.23, 10.02], [3.75, 3.45, 8.69], [3.24, 8.32, 3.73], [7.19, 4.64, 8.32], [0.52, 5.2, 4.17], [9.05, 0.52, 5.58], [1.8, 9.82, 1.39], [0.55, 4.06, 1.47], [1.82, 6.59, 1.27], [8.54, 2.59, 9.48], [9.28, 7.89, 0.59], [0.61, 8.16, 3.25], [2.06, 1.66, 2.72], [9.93, 9.07, 6.82], [7.39, 7.67, 7.3], [2.35, 4.66, 6.57], [0.27, 3.96, 8.27], [1.99, 2.06, 7.53], [3.15, 3.17, 0.89], [7.05, 4.55, 4.5], [3.66, 5.91, 4.78], [1.91, 5.34, 9.46], [5.8, 2.96, 7.03], [9.57, 0.21, 0.98], [6.43, 9.38, 0.38], [8.4, 9.68, 8.96], [6.24, 7.44, 4.87], [2.7, 4.28, 3.07], [4.63, 6.13, 8.79], [1.32, 10.35, 4.99], [6.47, 1.97, 4.54], [10.04, 0.87, 3.39], [7.42, 4.27, 1.53], [4.16, 0.66, 6.44], [8.91, 3.15, 3.54], [0.67, 9.51, 9.28], [7.25, 1.41, 2.16], [5.67, 3.81, 10.18], [1.56, 7.57, 6.12], [4.54, 1.37, 1.62], [10.32, 6.96, 8.28], [7.23, 0.79, 7.54], [9.26, 7.71, 5.01], [8.88, 5.51, 6.37], [2.01, 10.08, 7.3], [6.39, 9.78, 5.56], [9.07, 5.29, 10.1], [3.34, 2.57, 4.82], [5.56, 9.33, 8.18], [9.12, 6.0, 2.66], [3.93, 8.05, 0.85], [1.25, 1.62, 10.26], [4.18, 8.29, 6.46], [3.97, 5.43, 0.86], [2.8, 8.13, 8.73], [5.33, 3.87, 2.85], [10.14, 1.13, 7.94], [3.5, 0.63, 9.23], [5.7, 5.37, 6.42], [5.72, 9.34, 2.66]], "Ta": [[2.24, 8.23, 2.19], [5.5, 5.73, 4.37], [4.31, 2.17, 10.15], [3.32, 6.66, 9.97], [5.97, 1.27, 6.15]], "Ti": [[0.91, 1.03, 1.47], [2.02, 4.15, 4.9], [8.41, 6.44, 0.97], [2.26, 1.28, 5.86], [1.13, 8.37, 7.7], [3.57, 2.61, 2.84], [10.08, 9.61, 4.72], [7.52, 4.38, 6.33], [9.0, 7.27, 6.83], [3.77, 9.66, 7.91], [7.62, 3.91, 10.05], [5.31, 4.51, 8.09]]}}, "density": {"method": "The volume that VASP's r²SCAN+rVV10 gave after the learned potential's quench.", "known_error": "It was 4% from the measured density (root mean square) in 45 oxide glasses and dense films.", "g_per_cm3": 4.45}, "thermal_conductivity": {"method": "Calculated by the harmonic theory of Allen and Feldman, in r²SCAN+rVV10 without spin, by our plane-wave PAW DFT code. That relaxed the cell's atoms again at its volume, to 0.003 eV/Å, and found its force constants by perturbation theory, at 500 eV and Γ. They were interpolated to 4×4×4 wavevectors, with the long-ranged forces of the Born charges. A mode's diffusivity sums its couplings to the others by the heat flux, and we gave that sum's delta function a Gaussian's standard deviation of 1.3 meV, which is four spacings of the lower half of the modes. The modes have Bose–Einstein statistics, and the structure is frozen at every temperature. Anharmonicity, the long free paths of sound waves, any electrons' heat and a film's interfaces are left out.", "known_error": "It usually reads low, and it failed its check on films. For about 55 bulk oxide glasses at room temperature, it gave a median 0.8 of the measured value, and 0.65 to 1.1 for eight in ten. About a quarter of those were measured as diffusivities, which we multiplied by our own heat capacities. For 19 oxide and nitride films the median was 0.8 too, but that range was 0.5 to 1.6, and it predicted the changes between one laboratory's films no better than assuming none. In–Zn and In–Ga–Zn oxides read 0.45 to 0.75, and no oxide of Hf or Zr could be checked. Other temperatures are nearly unchecked, and the cold values can be much lower still, as Si₃N₄'s was at 100 K.", "at_300_k_w_per_m_k": 1.14, "along_x_y_and_z_at_300_k_w_per_m_k": [1.09, 1.18, 1.16], "by_temperature_w_per_m_k": {"100 K": 0.461, "150 K": 0.709, "200 K": 0.898, "250 K": 1.04, "300 K": 1.14, "400 K": 1.28, "500 K": 1.36, "600 K": 1.41}}, "dielectric_response": {"method": "Perturbation theory in r²SCAN+rVV10 by our DFT code, on a shifted 2×2×2 mesh, with the ions' part from the harmonic modes at Γ. One soft mode can dominate that part in a cell.", "known_error": "These weren't themselves checked against measurements. In 356 oxide cells both constants were a median 2% above those of a method in VASP, whose static constant erred by about 25% against measured oxides. That one was 1.6 to 1.8 times too high for five of nine films with much La or Zr, and only 0.4 to 0.6 of the four highest measured constants, those of Nb₂O₅, SrTa₂O₆, LaLuO₃ and a bismuth borate.", "electronic_dielectric_constant": 4.03, "static_dielectric_constant": 17.0, "mean_born_charges_e": {"Al": 3.12, "O": -2.21, "Ta": 5.73, "Ti": 4.67}}, "run_times": ["r²SCAN+rVV10 relaxation, perturbation theory with a field and Allen–Feldman sums in our DFT code (101 atoms): 435 s on 16 vCPUs (AMD EPYC)."]}